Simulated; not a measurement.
{"formula": "Ag2HgSiSeS3", "space_group": "Cm", "property": "surface energy and band edges", "of": {"face": "(0 1 0)", "termination": "AgS, with HgSiSeS at 1.74 Å beneath it as cut"}, "method": {"name": "r²SCAN on a slab", "program": "dft"}, "notes": ["The cut breaks 4.3 Ag–S (2.52 Å), 4.3 Ag–Se (2.71 Å) and 4.3 Hg–S (2.63 Å) bonds per nm², for the two new faces together.", "The slab is bare and stoichiometric. A learned potential (PET-OMat) chose its cut and starting positions, from which r²SCAN relaxed it, with its middle held.", "The values leave out spin–orbit coupling.", "The remaining notes are on the crystal's structure and ground state.", "r²SCAN puts Cu's and Ag's filled d levels too high, so such a compound's gap is typically 0.6 to 1.1 eV too narrow, and can close."], "caution": "Some of these results are doubtful; see the notes after them.", "values": {"surface_energy_J_per_m2": null, "ionisation_energy_eV": null, "electron_affinity_eV": null}, "structure": {"cell": {"a": 8.042, "b": 7.894, "c": 7.048, "beta": 124.17}, "sites": [["Ag", "4b", 0, 0.2235, 0], ["Hg", "2a", 0.4658, 0, 0.4936], ["Si", "2a", 0.9671, 0, 0.4786], ["Se", "2a", 0.3106, 0, 0.7364], ["S", "2a", 0.8572, 0, 0.6923], ["S", "4b", 0.3718, 0.2835, 0.2588]], "relaxed_in": "r²SCAN", "starting_structure": "a calculated one from the Open Quantum Materials Database", "slab": {"atoms": 40, "thickness_A": 19.7, "surface_cell": {"a": 7.05, "b": 7.12, "gamma": 110.8}}}, "ground_state": {"method": "r²SCAN", "program": "dft", "energy_above_hull_meV_per_atom": 29, "magnetic_order": "none"}, "notes_on_the_results": {"notes": ["More than 3.5 Å below the face, neighbouring atoms move 0.6 Å against each other as the slab relaxes, so it may no longer be a piece of this crystal. So its figures are unreliable, and none is given as a value."], "on_the_method": {"known_error": "None applies, since it gives no value."}}, "run_times": {"this_property": ["The learned potential PET-OMat, first guess at the structure, which DFT may not use (8 atoms): 11 s on 4 vCPUs (AMD EPYC).", "The learned potential PET-OMat, screening and relaxations of candidate slabs, 4 runs (at most 128 atoms): from 68 s (1 face) to 3.7 min (13 faces) on 16 vCPUs, summing to 7.3 min.", "r²SCAN single point, 7 runs: from 13 s (16 atoms, 84 k-points) to 1.7 min (16 atoms, 624 k-points) on 16 vCPUs, summing to 6.3 min.", "r²SCAN single point, 3 runs: from 18 s (8 atoms, 150 k-points) to 2.8 min (64 atoms, 12 k-points, cell with vacuum) on 4 vCPUs, summing to 3.4 min.", "r²SCAN single point, 3 runs: from 6 s (16 atoms, 624 k-points) to 10 s (64 atoms, 48 k-points, cell with vacuum) on one H100 GPU, summing to 25 s.", "r²SCAN relaxation in a fixed cell, 2 runs (12 k-points, cell with vacuum): 2.1 min (48 atoms, 7 steps) and 2.3 min (64 atoms, 8 steps) on 16 vCPUs (AMD EPYC).", "r²SCAN single point with band energies, 2 runs (cell with vacuum): 33 s (40 atoms, 16 k-points, bands at 20 k-points) and 82 s (64 atoms, 12 k-points, bands at 17 k-points) on 16 vCPUs (AMD EPYC).", "r²SCAN single point with band energies (8 atoms, 75 k-points, bands at 1 k-point): 14 s on 4 vCPUs (Intel Xeon).", "r²SCAN relaxation in a fixed cell, 3 runs (cell with vacuum): from 26 s (24 atoms, 16 k-points, 9 steps) to 3.9 min (48 atoms, 12 k-points, 8 steps) on 16 vCPUs, summing to 6.0 min.", "r²SCAN single point, 2 runs (cell with vacuum): 23 s (40 atoms, 16 k-points) and 32 s (48 atoms, 12 k-points) on 16 vCPUs (AMD EPYC).", "r²SCAN single point (24 atoms, 16 k-points, cell with vacuum): 69 s on 4 vCPUs (Intel Xeon).", "r²SCAN single point with band energies (8 atoms, 100 k-points, bands at 1 k-point): 7 s on 4 vCPUs (AMD EPYC 9R45).", "HSE06 single point with band energies (8 atoms, 75 k-points, bands at 3 k-points): 23 s on 16 vCPUs (AMD EPYC).", "Together these used 7.6 vCPU-hours and 25 s of an H100.", "These runs were for 4 cuts of its faces together."]}}